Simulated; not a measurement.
{"material": "amorphous SiO₂/largely crystalline HfO₂ with an oxide layer of 75% Ce and 25% V", "family": "dipole layers between amorphous silica and largely crystalline hafnia", "design": {"dopant": "V", "codopant": "Ce", "share": 75}, "added_cations_1e14_per_cm2": {"Ce": 5.44, "V": 1.81}, "method": "Learned potentials made this structure. NEP89 quenched the two films, and PET-MAD relaxed them, and then, with every mass set to 25 u, melted the middle of the stack at 5000 K, held it at 3200 K for 4.5 ps, cooled it to 1400 K in 9 ps and then to 100 K, and relaxed it. r²SCAN at 500 eV (PAW, Γ point, dipole correction) then relaxed it for up to 12 steps, towards 0.12 eV/Å. Atoms tagged 0 stayed where the potentials put them, and those tagged 2 moved as one body. The undoped stacks' and crystalline oxides' values were calculated beforehand in the DFT code, with the same PAW files. A threshold shift is the vacuum step of a blank, which is the same stack with a layer of HfO₂, less this stack's.", "check_against_measurements": "This method missed its check: for six elements, differences between mean shifts were 0.32 V off, where 0.25 was allowed and predicting no change gives 0.44. That supports a large change's direction, and not its size. The other quantities are unchecked. No measured shift was compared for Ce. No measured shift was compared for V.", "limits": "There is no silicon channel, gate metal or fixed charge, and the layer was put at the interface by hand. The potentials have no explicit long-range electrostatics. PET-MAD's energies favour large dipoles more than r²SCAN's do, so it probably exaggerates differences between layers. The slab's free faces can set its gap. The melt's height is fixed by an assumed volume for each oxide, which the added thickness mostly repeats.", "note": "This is one small glass. Its step scatters from glass to glass by 0.6 to 1.2 V, depending on the layer, so only the mean of many is a prediction. A state's shares are as the DFT code divides it among the atoms, and another division would give other shares.", "zero_of_the_shifts": "The blank only adds HfO₂ to HfO₂, which should shift nothing, yet its vacuum step lies 0.26 ± 0.05 V from that of the stack with no layer, for an unknown cause. So the zero of these shifts is unsure by about that much, and those from the blank were mostly more negative than the measured ones.", "threshold_shift_of_all_cells_V": {"mean": -0.461, "standard_error": 0.061, "cells": 122, "mean_from_the_stack_with_no_layer": -0.198}, "r2SCAN": {"vacuum_step_hafnia_less_silica_eV": -0.275, "slab_gap_eV": 0.748, "highest_filled_state_shares": {"O": 0.96, "Si": 0.0, "Hf": 0.04, "Ce": 0.0, "V": 0.0}, "lowest_empty_state_shares": {"O": 0.03, "Si": 0.0, "Hf": 0.0, "Ce": 0.97, "V": 0.0}, "threshold_shift_V": -0.272, "largest_force_left_eV_per_angstrom": 0.096, "dopants": {"Ce": {"effective_coordination_number": 4.61, "oxygen_bond_angstrom": 2.201, "share_of_its_oxygens_on_Si": 0.5, "share_of_its_oxygens_on_Hf": 0.61}, "V": {"effective_coordination_number": 3.89, "oxygen_bond_angstrom": 1.73, "share_of_its_oxygens_on_Si": 0.25, "share_of_its_oxygens_on_Hf": 0.62}}, "Si_O_Si_bridges": 39, "oxygens_on_one_Si": 18, "O_O_bonds": 0}, "structure_from_the_learned_potentials": {"cell_angstrom": [10.5, 10.5, 30.0], "elements": "O O Si Si O O O O O Si O O O Si Si Si O O Si O Si O O Si O Si O Si O O O O O O O Si Si O Si O Si Si Si O O O Si Si O Si O O O O Si O O Si O O O O O O Si O O O O O Si O Hf O O O O Hf Hf Hf O O O O O Hf O Hf O Hf O O O O Hf Hf O O Hf O O O Hf Hf Hf O O O O Hf O O Hf O O Hf Hf O O O O O O O O Hf O Hf O O O O Hf O O O Hf Hf O Hf O O Hf O O O O Ce Ce O O O Ce O O O Ce O O V O Ce V O O O Ce O O", "tags": "0101110001010011111010110011101101100000001000010100000110111011010100112212122211112121211122221212111212221122211211221221111211121221222112121111111111111111111111111", "positions_angstrom": [[4.548, 9.423, 6.459], [9.902, 3.523, 9.475], [1.286, 8.733, 9.068], [0.676, 2.585, 9.915], [4.293, 10.036, 11.619], [2.042, 3.516, 9.984], [8.358, 1.677, 8.63], [8.595, 7.397, 7.923], [8.01, 4.345, 7.735], [4.714, 7.091, 10.255], [7.079, 8.586, 5.97], [0.325, 1.635, 11.175], [4.397, 6.359, 8.846], [4.321, 5.8, 7.35], [5.689, 10.041, 10.807], [3.718, 0.86, 12.39], [8.924, 8.394, 10.487], [4.386, 4.48, 15.654], [8.702, 5.008, 11.392], [0.946, 1.65, 8.612], [9.364, 7.273, 9.378], [2.76, 8.645, 8.381], [5.988, 0.885, 9.908], [9.463, 9.759, 14.855], [8.089, 6.135, 5.743], [7.242, 4.876, 6.39], [6.888, 10.073, 11.897], [3.531, 2.82, 9.964], [4.853, 1.433, 13.372], [6.336, 0.711, 5.488], [5.649, 8.474, 10.181], [3.324, 7.36, 11.027], [6.229, 2.314, 7.527], [6.942, 4.128, 15.656], [5.652, 5.326, 18.227], [0.662, 1.818, 7.001], [0.393, 9.435, 6.394], [3.767, 2.085, 8.461], [6.037, 2.273, 5.929], [2.039, 2.406, 6.425], [8.977, 3.139, 8.198], [6.831, 1.205, 8.527], [5.049, 7.546, 14.635], [0.237, 0.528, 6.095], [6.647, 10.227, 7.906], [4.456, 2.57, 5.788], [3.451, 2.866, 7.044], [5.803, 4.482, 11.56], [1.895, 8.942, 5.952], [2.61, 7.17, 12.47], [9.952, 2.892, 6.916], [6.951, 3.549, 5.418], [3.434, 4.455, 7.326], [9.718, 8.455, 5.8], [8.378, 7.651, 6.335], [4.754, 3.786, 10.504], [1.492, 8.244, 12.927], [3.227, 8.516, 6.807], [5.649, 6.12, 11.226], [8.32, 6.106, 12.544], [2.058, 5.649, 12.519], [3.613, 6.975, 6.479], [1.633, 3.732, 21.041], [3.348, 1.744, 11.113], [6.135, 9.835, 6.409], [8.908, 5.855, 10.023], [0.512, 7.299, 9.245], [5.579, 4.189, 13.151], [0.296, 9.447, 8.007], [5.799, 5.492, 6.784], [5.706, 4.675, 14.746], [1.418, 9.545, 10.429], [1.508, 0.193, 23.053], [5.343, 8.947, 22.573], [1.458, 6.865, 16.353], [0.139, 0.196, 24.525], [4.096, 6.664, 20.091], [9.345, 1.942, 24.153], [1.507, 7.193, 23.051], [9.345, 8.941, 24.155], [2.376, 0.561, 13.226], [1.49, 3.185, 13.845], [4.108, 4.077, 20.272], [7.961, 5.555, 19.57], [5.388, 7.196, 24.531], [4.232, 7.377, 18.154], [8.2, 0.192, 24.581], [7.56, 4.882, 17.445], [2.62, 1.943, 22.769], [5.08, 2.204, 20.352], [10.028, 8.494, 15.689], [10.234, 1.87, 19.446], [0.14, 7.195, 24.526], [8.199, 3.693, 24.58], [4.092, 8.941, 24.156], [6.756, 7.193, 23.058], [2.911, 5.565, 18.145], [0.092, 5.448, 22.568], [8.34, 2.236, 20.245], [7.868, 1.943, 22.769], [1.889, 3.136, 18.534], [5.751, 8.627, 18.506], [3.844, 3.819, 17.491], [1.507, 3.693, 23.052], [5.747, 5.456, 20.355], [8.199, 7.192, 24.582], [5.388, 0.194, 24.53], [7.868, 5.444, 22.768], [0.279, 0.142, 14.475], [1.602, 1.916, 20.253], [7.87, 8.942, 22.769], [5.388, 3.694, 24.532], [4.092, 5.442, 24.158], [9.043, 9.254, 13.339], [9.147, 3.814, 21.169], [4.093, 1.941, 24.158], [2.401, 5.439, 20.104], [7.981, 6.886, 17.272], [0.093, 8.947, 22.569], [5.342, 5.447, 22.574], [0.074, 5.43, 14.388], [0.139, 3.694, 24.524], [2.947, 3.694, 24.58], [2.5, 10.358, 15.982], [4.337, 7.736, 16.064], [10.024, 6.938, 17.014], [9.631, 4.91, 17.036], [6.757, 0.192, 23.058], [0.273, 2.19, 16.345], [6.617, 3.595, 20.87], [5.977, 8.732, 14.051], [2.948, 0.192, 24.58], [10.433, 3.257, 17.896], [0.092, 1.948, 22.567], [2.621, 8.943, 22.765], [9.345, 7.173, 20.97], [9.344, 5.442, 24.154], [6.756, 3.693, 23.058], [5.341, 1.948, 22.574], [1.725, 1.617, 15.146], [3.438, 1.129, 19.88], [2.946, 7.192, 24.579], [0.233, 8.769, 20.453], [2.62, 5.443, 22.767], [10.258, 8.021, 18.595], [6.585, 7.197, 20.951], [8.275, 3.126, 18.43], [2.009, 8.453, 15.361], [0.475, 10.224, 12.121], [1.237, 0.012, 20.903], [8.944, 9.725, 20.127], [1.545, 7.174, 20.89], [7.715, 8.213, 19.384], [0.188, 5.232, 19.465], [5.097, 2.434, 18.311], [10.02, 4.261, 11.977], [6.436, 0.407, 14.408], [3.721, 7.374, 13.668], [3.153, 2.228, 16.428], [9.424, 5.452, 20.598], [3.008, 8.9, 18.159], [4.011, 0.284, 17.659], [0.777, 4.614, 13.22], [8.272, 0.1, 15.494], [7.349, 4.084, 11.19], [5.446, 0.264, 16.144], [7.58, 7.998, 12.208], [6.012, 6.271, 14.524], [6.731, 1.002, 20.449]]}, "structure_after_r2SCAN": {"cell_angstrom": [10.5, 10.5, 30.0], "elements": "O O Si Si O O O O O Si O O O Si Si Si O O Si O Si O O Si O Si O Si O O O O O O O Si Si O Si O Si Si Si O O O Si Si O Si O O O O Si O O Si O O O O O O Si O O O O O Si O Hf O O O O Hf Hf Hf O O O O O Hf O Hf O Hf O O O O Hf Hf O O Hf O O O Hf Hf Hf O O O O Hf O O Hf O O Hf Hf O O O O O O O O Hf O Hf O O O O Hf O O O Hf Hf O Hf O O Hf O O O O Ce Ce O O O Ce O O O Ce O O V O Ce V O O O Ce O O", "tags": "0101110001010011111010110011101101100000001000010100000110111011010100112212122211112121211122221212111212221122211211221221111211121221222112121111111111111111111111111", "positions_angstrom": [[4.548, 9.423, 6.459], [9.902, 3.55, 9.46], [1.286, 8.733, 9.068], [0.677, 2.611, 9.898], [4.213, 10.076, 11.542], [2.035, 3.543, 9.945], [8.358, 1.677, 8.63], [8.595, 7.397, 7.923], [8.01, 4.345, 7.735], [4.67, 7.117, 10.234], [7.079, 8.586, 5.97], [0.331, 1.685, 11.169], [4.397, 6.359, 8.846], [4.321, 5.8, 7.35], [5.623, 10.07, 10.768], [3.692, 0.892, 12.362], [8.953, 8.483, 10.434], [4.223, 4.321, 15.505], [8.634, 5.042, 11.411], [0.946, 1.65, 8.612], [9.366, 7.312, 9.373], [2.76, 8.645, 8.381], [5.963, 0.914, 9.889], [9.429, 9.677, 14.771], [8.089, 6.135, 5.743], [7.242, 4.876, 6.39], [6.816, 10.085, 11.859], [3.533, 2.882, 9.92], [4.821, 1.33, 13.414], [6.336, 0.711, 5.488], [5.604, 8.498, 10.152], [3.255, 7.367, 10.957], [6.229, 2.314, 7.527], [6.783, 3.882, 15.41], [5.528, 5.147, 17.966], [0.662, 1.818, 7.001], [0.393, 9.435, 6.394], [3.767, 2.085, 8.461], [6.037, 2.273, 5.929], [2.039, 2.406, 6.425], [8.977, 3.139, 8.198], [6.831, 1.205, 8.527], [5.019, 7.425, 14.494], [0.237, 0.528, 6.095], [6.647, 10.227, 7.906], [4.456, 2.57, 5.788], [3.451, 2.866, 7.044], [5.741, 4.509, 11.455], [1.895, 8.942, 5.952], [2.527, 7.186, 12.397], [9.952, 2.892, 6.916], [6.951, 3.549, 5.418], [3.434, 4.455, 7.326], [9.718, 8.455, 5.8], [8.378, 7.651, 6.335], [4.76, 3.899, 10.302], [1.411, 8.263, 12.834], [3.227, 8.516, 6.807], [5.623, 6.171, 11.209], [8.222, 6.111, 12.576], [1.948, 5.673, 12.476], [3.613, 6.975, 6.479], [1.504, 3.503, 20.741], [3.468, 1.904, 11.158], [6.135, 9.835, 6.409], [8.854, 5.938, 10.073], [0.512, 7.299, 9.245], [5.376, 4.085, 12.972], [0.296, 9.447, 8.007], [5.799, 5.492, 6.784], [5.524, 4.505, 14.586], [1.433, 9.59, 10.391], [1.364, -0.036, 22.73], [5.198, 8.718, 22.251], [1.358, 6.648, 16.225], [-0.005, -0.032, 24.203], [3.973, 6.431, 19.887], [9.201, 1.713, 23.831], [1.363, 6.964, 22.729], [9.201, 8.712, 23.833], [2.287, 0.633, 13.091], [1.358, 3.265, 13.89], [3.989, 3.822, 19.849], [7.838, 5.319, 19.279], [5.244, 6.967, 24.209], [4.076, 7.186, 17.982], [8.055, -0.037, 24.259], [7.434, 4.637, 17.196], [2.476, 1.714, 22.447], [4.984, 1.956, 20.084], [9.996, 8.364, 15.499], [10.13, 1.642, 19.2], [-0.004, 6.967, 24.204], [8.055, 3.464, 24.258], [3.948, 8.712, 23.834], [6.612, 6.964, 22.736], [2.786, 5.391, 17.92], [-0.052, 5.22, 22.246], [8.242, 1.968, 19.988], [7.724, 1.714, 22.447], [1.782, 2.932, 18.289], [5.512, 8.541, 18.306], [3.756, 3.624, 17.382], [1.363, 3.464, 22.73], [5.634, 5.224, 20.08], [8.055, 6.963, 24.26], [5.244, -0.034, 24.208], [7.724, 5.215, 22.446], [0.217, 0.075, 14.348], [1.503, 1.68, 19.971], [7.726, 8.713, 22.447], [5.244, 3.466, 24.21], [3.948, 5.213, 23.836], [8.902, 9.287, 13.259], [9.013, 3.589, 20.876], [3.948, 1.713, 23.836], [2.256, 5.214, 19.85], [7.818, 6.654, 16.968], [-0.051, 8.718, 22.247], [5.198, 5.219, 22.252], [-0.082, 5.556, 14.333], [-0.005, 3.465, 24.202], [2.803, 3.465, 24.258], [2.519, 10.248, 15.744], [4.32, 7.62, 15.922], [9.856, 6.688, 16.675], [9.473, 4.667, 16.758], [6.613, -0.037, 22.736], [0.187, 1.998, 16.176], [6.487, 3.357, 20.572], [6.009, 8.56, 13.891], [2.803, -0.036, 24.258], [10.302, 3.074, 17.705], [-0.052, 1.719, 22.245], [2.477, 8.714, 22.443], [9.199, 6.952, 20.689], [9.2, 5.214, 23.832], [6.612, 3.464, 22.736], [5.197, 1.719, 22.252], [1.686, 1.537, 15.016], [3.344, 0.881, 19.558], [2.802, 6.964, 24.257], [0.09, 8.54, 20.139], [2.476, 5.214, 22.445], [10.06, 7.742, 18.291], [6.47, 6.979, 20.614], [8.148, 2.893, 18.186], [1.981, 8.291, 15.388], [0.4, 10.216, 12.057], [1.117, -0.233, 20.57], [8.814, 9.512, 19.798], [1.395, 6.951, 20.567], [7.576, 8.003, 19.063], [0.046, 4.987, 19.169], [5.07, 2.161, 18.051], [9.946, 4.279, 11.975], [6.496, 0.3, 14.284], [3.661, 7.372, 13.558], [3.117, 2.052, 16.277], [9.299, 5.231, 20.325], [2.778, 8.642, 17.791], [4.021, 0.06, 17.45], [0.674, 4.672, 13.228], [8.26, -0.025, 15.5], [7.302, 4.117, 11.146], [5.475, 0.001, 15.953], [7.525, 7.984, 12.088], [5.881, 6.09, 14.393], [6.605, 0.745, 20.157]]}, "run_times": ["melt and quench of 2 cells with the learned potential PET-MAD, 64 runs (169 atoms): 2,076 to 7,426 s each on 4 vCPUs (AMD EPYC, Intel Xeon).", "r²SCAN relaxation, 126 runs (169 atoms): 527 to 4,284 s each on 16 vCPUs (AMD EPYC, Intel Xeon).", "HSE06 single point, 4 runs (169 atoms): 1,064 to 1,341 s each on 16 vCPUs (AMD EPYC, Intel Xeon).", "r²SCAN relaxation, with no result as it passed its time limit: 21,604 s on 16 vCPUs (Intel Xeon)."]}